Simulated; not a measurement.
{"formula": "BaLa2O4", "space_group": "Fd-3m", "property": "phonon spectrum", "method": {"name": "harmonic phonons by finite displacements in r²SCAN", "program": "The DFT code for the forces and phonopy 4.13 for the interpolation, with our own scripts for the force constants and sums", "known_error": "In our tests of r²SCAN on insulators without moments, the highest optical frequency at Γ, without any longitudinal shift, was typically 1.3% from the measured one (91 crystals) and the entropy at 298 K 1.2% (62), with nine in ten within about 6 and 4%, but one soft polar mode was 30% too low."}, "notes": ["The force constants are from frozen waves at 6 distinct wavevectors, on a superlattice that is at least 20 Å across.", "The LO–TO splitting is from Born charges and ε∞ found by perturbation theory with r²SCAN.", "The optical frequencies at Γ are without the shift of the longitudinal modes.", "The sums over the modes are given whether or not the crystal survives to each temperature, and leave out anharmonicity and thermal expansion.", "An instability between the calculated wavevectors could be missed, as could a weak one to a uniform strain.", "The Debye temperature is that of a Debye spectrum with the same mean frequency, and can lie far from the usual one, which rests on the sound waves.", "The dispersion's lines are in the reciprocal axes of the conventional cell, and run from Γ up to the wave that doubles the primitive cell. A point with * is interpolated, which is least sure for the lowest branches, and can make a real mode imaginary. At ζ = 0 the longitudinal modes have their shift for that direction.", "The remaining notes are on the crystal's structure and ground state.", "The gap in r²SCAN is typically 20 to 30% too narrow, by our tests."], "caution": "The crystal's structure or ground state is in some doubt; see the notes after the results.", "values": {"has_imaginary_modes": false, "highest_frequency_cm-1": 493, "optical_frequencies_at_gamma_cm-1": [69, 69, 69, 97, 97, 97, 102, 102, 102, 133, 133, 182, 182, 182, 206, 206, 206, 222, 222, 222, 255, 262, 262, 262, 271, 271, 294, 294, 310, 310, 310, 311, 311, 311, 412, 457, 457, 457, 488], "highest_longitudinal_frequency_at_gamma_cm-1": 492, "frequencies_at_zone_boundary_cm-1": {"L": [46, 46, 65, 66, 66, 85, 91, 91, 106, 122, 122, 130, 134, 134, 167, 173, 173, 206, 206, 211, 228, 244, 244, 257, 257, 263, 263, 271, 278, 278, 305, 320, 320, 321, 321, 327, 420, 451, 451, 451, 478, 488], "X": [55, 55, 65, 65, 90, 90, 94, 94, 110, 110, 133, 133, 145, 145, 148, 148, 201, 201, 202, 202, 249, 249, 255, 255, 264, 264, 264, 264, 271, 271, 313, 313, 316, 316, 333, 333, 439, 439, 449, 449, 475, 475]}, "dispersion_cm-1": {"(ζ, 0, 0)": {"ζ = 0": [0, 0, 0, 69, 69, 69, 97, 97, 99, 102, 102, 102, 133, 133, 182, 182, 192, 206, 206, 222, 222, 222, 255, 262, 262, 262, 270, 271, 271, 294, 294, 311, 311, 311, 311, 311, 412, 457, 457, 457, 488, 492], "ζ = 1/2": [38, 38, 69, 69, 71, 85, 87, 96, 96, 107, 112, 112, 127, 143, 175, 175, 189, 206, 206, 231, 231, 233, 236, 261, 263, 264, 264, 270, 280, 286, 299, 310, 310, 316, 316, 331, 416, 454, 454, 462, 473, 488], "ζ = 1": [55, 55, 65, 65, 90, 90, 94, 94, 110, 110, 133, 133, 145, 145, 148, 148, 201, 201, 202, 202, 249, 249, 255, 255, 264, 264, 264, 264, 271, 271, 313, 313, 316, 316, 333, 333, 439, 439, 449, 449, 475, 475]}, "(ζ, ζ, 0)": {"ζ = 0": [0, 0, 0, 69, 69, 69, 97, 97, 99, 102, 102, 102, 133, 133, 182, 182, 192, 206, 206, 222, 222, 222, 255, 262, 262, 262, 270, 271, 271, 294, 294, 311, 311, 311, 311, 311, 412, 457, 457, 457, 488, 492], "ζ = 1/2": [41, 56, 72, 74, 75, 85, 92, 92, 101, 107, 112, 123, 133, 144, 166, 172, 183, 207, 221, 223, 226, 228, 245, 249, 261, 266, 266, 268, 277, 279, 310, 314, 315, 319, 323, 331, 420, 446, 451, 465, 469, 487], "ζ = 1": [55, 55, 65, 65, 90, 90, 94, 94, 110, 110, 133, 133, 145, 145, 148, 148, 201, 201, 202, 202, 249, 249, 255, 255, 264, 264, 264, 264, 271, 271, 313, 313, 316, 316, 333, 333, 439, 439, 449, 449, 475, 475]}, "(ζ, ζ, ζ)": {"ζ = 0": [0, 0, 0, 69, 69, 69, 97, 97, 99, 102, 102, 102, 133, 133, 182, 182, 192, 206, 206, 222, 222, 222, 255, 262, 262, 262, 270, 271, 271, 294, 294, 311, 311, 311, 311, 311, 412, 457, 457, 457, 488, 492], "ζ = 1/4*": [28, 28, 66, 67, 75, 75, 94, 94, 94, 104, 104, 113, 136, 136, 179, 179, 184, 209, 209, 216, 231, 231, 241, 261, 261, 267, 269, 269, 285, 285, 288, 313, 313, 318, 318, 319, 414, 455, 455, 456, 481, 491], "ζ = 1/2": [46, 46, 65, 66, 66, 85, 91, 91, 106, 122, 122, 130, 134, 134, 167, 173, 173, 206, 206, 211, 228, 244, 244, 257, 257, 263, 263, 271, 278, 278, 305, 320, 320, 321, 321, 327, 420, 451, 451, 451, 478, 488]}}, "density_of_states": {"bin_width_cm-1": 25, "percent_of_modes": [0, 2, 8, 10, 6, 7, 4, 3, 8, 6, 14, 3, 11, 3, 0, 0, 2, 3, 7, 3]}, "mean_frequency_cm-1": 231, "mean_frequency_by_element_cm-1": {"Ba": 99, "La": 137, "O": 311}, "debye_temperature_of_the_mean_frequency_K": 443, "widest_gap_cm-1": 75, "branch_groups": [{"branches": 36, "range_cm-1": [0, 337], "kinetic_energy_percent": {"O": 51, "La": 33, "Ba": 17}}, {"branches": 6, "range_cm-1": [412, 493], "kinetic_energy_percent": {"O": 97}}], "zero_point_energy_meV_per_atom": 42.9, "vibrational_free_energy_meV_per_atom": {"50 K": 42, "100 K": 39, "200 K": 24, "298 K": 0, "600 K": -117, "1000 K": -329}, "vibrational_entropy_J_per_K_mol_atoms": {"50 K": 2.9, "100 K": 8.8, "200 K": 19.9, "298 K": 28.2, "600 K": 44.5, "1000 K": 57.0}, "isochoric_heat_capacity_J_per_K_mol_atoms": {"50 K": 5.4, "100 K": 12.2, "200 K": 19.4, "298 K": 22.1, "600 K": 24.2, "1000 K": 24.7}, "isochoric_specific_heat_at_298_K_J_per_g_K": 0.322, "mean_on_site_force_constant_N_per_m": {"Ba": 98, "La": 194, "O": 99}, "rms_displacement_along_one_axis_at_298_K_Å": {"Ba": 0.094, "La": 0.082, "O": 0.1}, "rms_displacement_along_one_axis_at_0_K_Å": {"Ba": 0.038, "La": 0.034, "O": 0.063}}, "structure": {"origin_choice": 2, "cell": {"a": 10.492}, "sites": [["Ba", "8a", 0.125, 0.125, 0.125], ["La", "16d", 0.5, 0.5, 0.5], ["O", "32e", 0.2679, 0.2679, 0.2679]], "relaxed_in": "r²SCAN", "starting_structure": "a calculated one from the Materials Project"}, "ground_state": {"method": "r²SCAN", "program": "dft", "energy_above_hull_meV_per_atom": 22, "magnetic_order": "none"}, "notes_on_the_results": {"notes": ["The zone's boundary is listed only where a wave doubles the cell. The softest mode there has 66% of its kinetic energy on La, 21% on Ba and 13% on O, and moves the atoms mostly across the wavevector. La moves furthest.", "The remaining notes are on the crystal's structure and ground state.", "The crystal lies 22 meV per atom above another structure of this formula, one from the Materials Project in space group Pnma."]}, "run_times": {"this_property": ["r²SCAN single point, 5 runs (14 atoms, 4×4×4 k-mesh): 11 to 37 s each on 4 vCPUs (AMD EPYC), summing to 2.5 min.", "r²SCAN single point, 24 runs: from 19 s (28 atoms, 32 k-points) to 81 s (56 atoms, 16 k-points) on 16 vCPUs, summing to 14 min.", "r²SCAN DFPT permittivity and Born charges with their ground state (14 atoms, 3×3×3 k-mesh, further k-points of its own for the field's response): 31 s on 4 vCPUs (AMD EPYC).", "phonopy, phonon spectrum and thermal properties from given force constants (14 atoms): 3 s on 4 vCPUs (AMD EPYC).", "phonopy, phonon density of states from given force constants (14 atoms): 3 s on 4 vCPUs (AMD EPYC).", "phonopy, phonon dispersion from given force constants (14 atoms): 2 s on 4 vCPUs (AMD EPYC).", "Together these used 4.1 vCPU-hours."]}}